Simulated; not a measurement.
{"formula": "Ba3Fe2Ga2Al2O12", "space_group": "P2_1", "property": "electric field gradients and quadrupole couplings", "method": {"name": "r²SCAN+U (U = 2.5 eV on Fe)", "program": "dft", "known_error": "In our tests on 74 crystals, none a known magnet or with a U, 83 quadrupole couplings lay typically 10% from the measured ones, but small ones can be far off, and in four salts with nearly degenerate d orbitals Fe's Mössbauer splittings were mostly 1.6 to 3 times too large."}, "notes": ["The gradients are for atoms at rest. Vzz is the tensor's principal value of largest size. A coupling is the size of eQVzz/h, for the isotope's tabulated quadrupole moment Q (Stone, IAEA, INDC(NDS)-0833, 2021). A site's number counts its element's sites in the structure's order.", "The gradients are those of the magnetic state, whose order, uneven filling of the orbitals or slight distortion can give a site a gradient or an asymmetry that the structure's symmetry forbids. Where it makes a site's atoms differ, the largest is given. An NQR line leaves out the hyperfine field of that order, which would split it.", "The remaining notes are on the crystal's structure and ground state.", "In our tests on oxides, the gap in r²SCAN with a U missed measured ones by 0.5 eV on average, and was about as often too wide as too narrow.", "r²SCAN+U can choose the wrong magnetic order, or give one to a crystal that really has none."], "caution": "Some of these results are doubtful; see the notes after them.", "values": {"sites": {"Ba1": {"Vzz_1e21_V_per_m2": -11.5, "asymmetry": 0.05, "isotope": "137Ba", "quadrupole_coupling_size_MHz": 65.9, "highest_NQR_line_MHz": 33.0}, "Ba2": {"Vzz_1e21_V_per_m2": -18.9, "asymmetry": 0.17, "isotope": "137Ba", "quadrupole_coupling_size_MHz": 108, "highest_NQR_line_MHz": 54.3}, "Ba3": {"Vzz_1e21_V_per_m2": 9.42, "asymmetry": 0.09, "isotope": "137Ba", "quadrupole_coupling_size_MHz": 53.7, "highest_NQR_line_MHz": 26.9}, "Fe1": {"Vzz_1e21_V_per_m2": 2.34, "asymmetry": 0.22}, "Fe2": {"Vzz_1e21_V_per_m2": -2.14, "asymmetry": 0.84}, "Ga1": {"Vzz_1e21_V_per_m2": 2.39, "asymmetry": 0.56, "isotope": "69Ga", "quadrupole_coupling_size_MHz": 9.87, "highest_NQR_line_MHz": 5.18}, "Ga2": {"Vzz_1e21_V_per_m2": 2.86, "asymmetry": 0.98, "isotope": "69Ga", "quadrupole_coupling_size_MHz": 11.8, "highest_NQR_line_MHz": 6.79}, "Al1": {"Vzz_1e21_V_per_m2": 0.69, "asymmetry": 0.61, "Vzz_axis": "at 13° to its shortest bond (to O)", "isotope": "27Al", "quadrupole_coupling_size_MHz": 2.44, "highest_NQR_line_MHz": 0.688}, "Al2": {"Vzz_1e21_V_per_m2": 0.67, "asymmetry": 1.0, "isotope": "27Al", "quadrupole_coupling_size_MHz": 2.38, "highest_NQR_line_MHz": 0.629}, "O1": {"Vzz_1e21_V_per_m2": 5.69, "asymmetry": 0.22, "isotope": "17O", "quadrupole_coupling_size_MHz": 3.52, "highest_NQR_line_MHz": 1.05}, "O2": {"Vzz_1e21_V_per_m2": 5.99, "asymmetry": 0.31, "isotope": "17O", "quadrupole_coupling_size_MHz": 3.71, "highest_NQR_line_MHz": 1.09}, "O3": {"Vzz_1e21_V_per_m2": 5.99, "asymmetry": 0.28, "isotope": "17O", "quadrupole_coupling_size_MHz": 3.71, "highest_NQR_line_MHz": 1.09}, "O4": {"Vzz_1e21_V_per_m2": 5.66, "asymmetry": 0.47, "isotope": "17O", "quadrupole_coupling_size_MHz": 3.51, "highest_NQR_line_MHz": 1.01}, "O5": {"Vzz_1e21_V_per_m2": 2.96, "asymmetry": 0.31, "isotope": "17O", "quadrupole_coupling_size_MHz": 1.83, "highest_NQR_line_MHz": 0.539}, "O6": {"Vzz_1e21_V_per_m2": 5.24, "asymmetry": 0.4, "isotope": "17O", "quadrupole_coupling_size_MHz": 3.25, "highest_NQR_line_MHz": 0.945}, "O7": {"Vzz_1e21_V_per_m2": 3.01, "asymmetry": 0.36, "isotope": "17O", "quadrupole_coupling_size_MHz": 1.87, "highest_NQR_line_MHz": 0.546}, "O8": {"Vzz_1e21_V_per_m2": 5.83, "asymmetry": 0.24, "isotope": "17O", "quadrupole_coupling_size_MHz": 3.61, "highest_NQR_line_MHz": 1.07}, "O9": {"Vzz_1e21_V_per_m2": 3.27, "asymmetry": 0.23, "isotope": "17O", "quadrupole_coupling_size_MHz": 2.02, "highest_NQR_line_MHz": 0.6}, "O10": {"Vzz_1e21_V_per_m2": 5.37, "asymmetry": 0.34, "isotope": "17O", "quadrupole_coupling_size_MHz": 3.33, "highest_NQR_line_MHz": 0.976}, "O11": {"Vzz_1e21_V_per_m2": 5.55, "asymmetry": 0.37, "isotope": "17O", "quadrupole_coupling_size_MHz": 3.44, "highest_NQR_line_MHz": 1.0}, "O12": {"Vzz_1e21_V_per_m2": 3.28, "asymmetry": 0.33, "isotope": "17O", "quadrupole_coupling_size_MHz": 2.03, "highest_NQR_line_MHz": 0.597}}}, "structure": {"cell": {"a": 9.274, "b": 8.824, "c": 9.251, "beta": 119.59}, "sites": [["Ba", "2a", 0.0004, 0.0139, 0.0009], ["Ba", "2a", 0.3315, 0.9879, 0.6595], ["Ba", "2a", 0.3364, 0.5, 0.672], ["Fe", "2a", 0.3403, 0.199, 0.0146], ["Fe", "2a", 0.3303, 0.6936, 0.3422], ["Ga", "2a", 0.0159, 0.304, 0.6768], ["Ga", "2a", 0.3261, 0.7979, 0.006], ["Al", "2a", 0.0106, 0.6948, 0.6728], ["Al", "2a", 0.3127, 0.301, 0.333], ["O", "2a", 0.0749, 0.5051, 0.7163], ["O", "2a", 0.0907, 0.763, 0.5471], ["O", "2a", 0.1018, 0.781, 0.87], ["O", "2a", 0.118, 0.7799, 0.2304], ["O", "2a", 0.2061, 0.2007, 0.4154], ["O", "2a", 0.218, 0.2077, 0.7821], ["O", "2a", 0.2282, 0.283, 0.1163], ["O", "2a", 0.3534, 0.9959, 0.0789], ["O", "2a", 0.2838, 0.4923, 0.3654], ["O", "2a", 0.422, 0.6903, 0.2015], ["O", "2a", 0.4366, 0.7604, 0.8904], ["O", "2a", 0.4729, 0.7591, 0.5611]], "relaxed_in": "r²SCAN+U (U = 2.5 eV on Fe)", "starting_structure": "a calculated one from the Materials Project"}, "ground_state": {"method": "r²SCAN+U", "program": "dft", "energy_above_hull_meV_per_atom": 32, "magnetic_order": "antiferromagnetic"}, "notes_on_the_results": {"notes": ["By Löwdin's projections, Al1's p orbital along the axis of Vzz holds 0.41 electrons, and the two across it 0.42 each on average; Al2's p orbital along the axis of Vzz holds 0.42 electrons, and the two across it 0.43 each on average. These counts move charge from anions to cations, so they compare only between sites with like neighbours, and to about 0.03 electron. In our tests an imbalance of under 0.2 electron followed the gradient poorly.", "Where the asymmetry is near 1, Vzz's sign and axis say little.", "The remaining notes are on the crystal's structure and ground state.", "The crystal's relaxation moved far from the starting structure."]}, "run_times": {"this_property": ["r²SCAN+U single point with electric field gradients (42 atoms, 64 k-points, spin-polarised): 3.0 min on 16 vCPUs (AMD EPYC).", "r²SCAN+U single point (42 atoms, 64 k-points, spin-polarised): 4.0 min on 16 vCPUs (AMD EPYC).", "Together these used 1.9 vCPU-hours."]}}